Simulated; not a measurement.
{"formula": "BiPS4", "space_group": "P2_1/c", "property": "refractive index and optical absorption", "method": {"name": "r²SCAN+rVV10 by independent particles, moved to HSE06's gap, without excitons, local fields, phonons or spin–orbit coupling", "program": "dft", "known_error": "In our tests on 54 crystals with direct gaps over 1.2 eV, it missed the refractive index measured below the gap by 3% on average, while Abbe numbers were about a quarter too high, and absorption near the edge was often only half the measured."}, "notes": ["Local fields would lower the index and the absorption most for light polarised perpendicular to its layers. In our tests on four layered semiconductors, that index less the one within the layers was 0.2 to 0.6 too high, so a large birefringence may be half the real one, and a small one many times too small or of the wrong sign. If p, d or f levels of Bi form a band edge, spin–orbit coupling mixes them, which can brighten a weak or forbidden transition, though not one that parity forbids, and can shrink the spread between polarisations.", "The onsets share the error of HSE06's gap. In our tests on 56 compounds of Tl, Pb or Bi, HSE06 without spin–orbit coupling missed the measured gap by 0.5 eV on average, and was usually too wide.", "Coordinates of k are in the reciprocal axes of the conventional cell.", "The remaining notes are on the crystal's structure and ground state.", "Without spin–orbit coupling, the gap in r²SCAN+rVV10 of a compound of Pb, Bi or Po can be far wider than the real one, as it is in PbTe and Bi₂Te₃.", "With spin–orbit coupling a gap in r²SCAN+rVV10 is usually too narrow, so it needn't be nearer the real one than the gap without."], "caution": "Some of these results are doubtful; see the notes after them.", "values": {"refractive_index_at_long_wavelengths": 2.67, "electronic_permittivity": 7.1, "refractive_index_at_589_nm": 2.9, "refractive_index_at_589_nm_by_polarisation": {"nearly perpendicular to the bc plane": 2.71, "along b": 2.93, "at 7° from c": 3.04}, "birefringence_at_long_wavelengths": 0.257, "birefringence_at_589_nm": 0.332, "abbe_number": 8.4, "onset_of_direct_absorption_at_1_per_μm_eV": 3.0, "onset_above_band_gap_eV": 0.25, "onset_of_direct_absorption_at_10_per_μm_eV": 3.2, "direct_absorption_at_589_nm_per_μm": 0, "efficiency_of_an_ideal_solar_cell_0.5_μm_thick_by_direct_absorption_percent": 4.7}, "structure": {"cell": {"a": 8.326, "b": 6.604, "c": 12.857, "beta": 122.56}, "sites": [["Bi", "4e", 0.0737, 0.1712, 0.1687], ["P", "4e", 0.2091, 0.2298, 0.4642], ["S", "4e", 0.0749, 0.7431, 0.5904], ["S", "4e", 0.2475, 0.5354, 0.8965], ["S", "4e", 0.2637, 0.0502, 0.8746], ["S", "4e", 0.3805, 0.2534, 0.1498]], "relaxed_in": "r²SCAN+rVV10", "starting_structure": "a guess, made by putting other elements into another crystal's structure, and relaxing or resizing it with learned potentials"}, "ground_state": {"method": "r²SCAN+rVV10", "program": "dft", "energy_above_hull_meV_per_atom": 0, "magnetic_order": "none"}, "notes_on_the_results": {"notes": ["Every transition is moved up by 0.54 eV, which makes the least direct gap 2.81 eV, as in HSE06. The band gap in HSE06 is 2.75 eV, and without phonons nothing is absorbed between the two.", "The transition across r²SCAN+rVV10's least direct gap, at a point near k = (0.23, 0, 0.03), is weak: its Kane energy 2|p|²/m is 0.10 eV, as a mean over polarisations. The first transition at that point whose mean Kane energy is 1 eV or more lies 0.36 eV higher.", "Some polarisation reaches 1 per μm at 2.97 eV, and at 3.09 eV all of them do, a spread of 0.11 eV. The first polarisation lies along b and the last at 23° from a, 90° apart.", "Up to 10 eV, the mean ε₂, smoothed, has a peak of 11 at 4.9 eV.", "Sunlight (AM1.5G) offers 3.5 mA/cm² above the band gap of 2.75 eV, of which a film 500 nm thick on a mirror, with no reflection at its front, absorbs 2.1 by direct transitions. With only the radiative loss of a perfect absorber with that gap, a film's efficiency would be 4.7%.", "Spin–orbit coupling, which is left out, narrows the least direct gap by 0.43 eV, and may move the onsets by as much. The Abbe number would be lower, with the edge so near to blue light. A solar cell's efficiency could be far from this one."]}, "run_times": {"this_property": ["HSE06 single point with band energies (24 atoms, 18 k-points, bands at 10 k-points): 41 s on 32 vCPUs (AMD EPYC).", "r²SCAN+rVV10 single point with independent-particle optics, 2 runs (24 atoms, 36 k-points): 22 s (1 k-point for the optics, 42 empty bands) and 4.6 min (109 empty bands) on 16 vCPUs (AMD EPYC).", "Together these used 1.7 vCPU-hours."]}}